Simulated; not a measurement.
{"formula": "Pb2CdO2F2", "space_group": "C2/m", "property": "orbital make-up of the electronic states", "method": {"name": "r²SCAN+rVV10, with Löwdin's projections of the states", "program": "our DFT code", "known_error": "In our tests on 61 crystals, our DFT code and VASP agreed within 0.05 eV on a centre and 1 point on a share nine times in ten, but another choice of orbitals often changes a share by 10 to 60% of itself, and typically moves a centre by 0.1 eV, or by 0.3 for an early metal's d and 0.7 for a metal's p."}, "notes": ["Our DFT code projects the states on free atoms' orbitals, made orthogonal by Löwdin's method, and our own script averages over energy, so counts and shares are approximate.", "A shell's centre is the mean energy of the middle 80% of its filled states, over all its element's atoms, and its marks are the means around their 10% and 90% points. Its count includes its share of the bonds, so a formally empty shell has one too.", "What a shell has below the lowest energy that is counted, as in the 2s bands of N, O and F, is left out, so its count can be short.", "In our tests against measurement (in arXiv:1505.05245 and arXiv:2007.11150), r²SCAN put the d states of Zn and Cd 1.6 to 3.2 eV too high.", "Energies are from the valence-band top, and states are counted down to −12 eV, or −17 for Pb 6s and Cd 4d. A shell may have gaps between its marks, so its centre is a mean and needn't be a level. Weight in a distant band can pull a mark far out, and the centre too.", "The shares of the highest filled and the lowest empty state are means over any states that are degenerate with them. Those within 0.3 eV can differ, since a flatter band nearby can outweigh that state.", "The rest of the states lies in shells that aren't named, such as most elements' outer s, or in no orbital, as between the atoms. Most metals' empty p shells aren't projected on, so their neighbours' counts and shares take in part of that weight.", "These states are calculated without spin–orbit coupling, which would split Pb 6p.", "The remaining notes are on the crystal's structure and ground state.", "The gap in r²SCAN+rVV10 is typically 20 to 30% too narrow, by our tests."], "values": {"filled_shells": {"Pb 6s": {"electrons_per_atom": 1.7, "centre_eV": -5.62, "lower_mark_eV": -7.6, "upper_mark_eV": -0.5}, "Pb 6p": {"electrons_per_atom": 1.1, "centre_eV": -2.62, "lower_mark_eV": -5.3, "upper_mark_eV": -0.5}, "Cd 4d": {"electrons_per_atom": 9.9, "centre_eV": -6.69, "lower_mark_eV": -7.2, "upper_mark_eV": -4.8}, "O 2p": {"electrons_per_atom": 5.0, "centre_eV": -2.24, "lower_mark_eV": -5.9, "upper_mark_eV": -0.6}, "F 2p": {"electrons_per_atom": 5.7, "centre_eV": -3.65, "lower_mark_eV": -5.5, "upper_mark_eV": -2.1}}, "shares_within_0.3_eV_of_the_valence_band_top_percent": {"O 2p": 54, "Pb 6s": 22, "Pb 6p": 13, "F 2p": 7, "Cd 4d": 1, "the rest": 2}, "shares_within_0.3_eV_of_the_conduction_band_bottom_percent": {"Pb 6p": 61, "O 2p": 10, "F 2p": 4, "Pb 6s": 4, "Cd 4d": 1, "the rest": 20}, "shares_of_the_highest_filled_state_percent": {"O 2p": 64, "Pb 6s": 15, "Pb 6p": 10, "F 2p": 6, "Cd 4d": 4, "the rest": 2}, "shares_of_the_lowest_empty_state_percent": {"Pb 6p": 62, "O 2p": 9, "F 2p": 4, "Pb 6s": 2, "Cd 4d": 1, "the rest": 23}}, "structure": {"cell": {"a": 11.197, "b": 3.609, "c": 6.859, "beta": 118.46}, "sites": [["Pb", "4i", 0.1903, 0, 0.6712], ["Cd", "2a", 0, 0, 0], ["O", "4i", 0.1809, 0, 0.3159], ["F", "4i", 0.3826, 0, 0.0527]], "relaxed_in": "r²SCAN+rVV10", "starting_structure": "a calculated one from the Open Quantum Materials Database"}, "ground_state": {"method": "r²SCAN+rVV10", "program": "our DFT code", "energy_above_hull_meV_per_atom": 28, "magnetic_order": "none"}, "run_times": {"this_property": ["Our DFT code, r²SCAN+rVV10 single point with density of states (7 atoms, 8×8×8 k-mesh, 17×17×17 k-mesh for the density of states): 41 s on 16 vCPUs (Intel Xeon)."]}}